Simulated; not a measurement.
{"formula": "Nb12RhAu3", "space_group": "Pmmm", "property": "electric field gradients and quadrupole couplings", "method": {"name": "r²SCAN", "program": "dft", "known_error": "These runs use's own PAW data, which differ from the ground state's."}, "notes": ["The gradients are for atoms at rest. Vzz is the tensor's principal value of largest size. A coupling is the size of eQVzz/h, for the isotope's tabulated quadrupole moment Q (Stone, IAEA, INDC(NDS)-0833, 2021). A site's number counts its element's sites in the structure's order.", "Spin–orbit coupling is left out, which can move the gradients at and beside Au. In our tests it moved some heavy elements' by next to nothing, and Bi's in Bi₂Se₃ by over half."], "caution": "Some of these results are doubtful; see the notes after them.", "structure": {"cell": {"a": 5.195, "b": 5.201, "c": 10.41}, "sites": [["Nb", "2i", 0.255, 0, 0], ["Nb", "2j", 0.25, 0, 0.5], ["Nb", "2r", 0, 0.5, 0.1209], ["Nb", "2r", 0, 0.5, 0.3735], ["Nb", "4v", 0.5, 0.2535, 0.2467], ["Rh", "1f", 0.5, 0.5, 0], ["Au", "1h", 0.5, 0.5, 0.5], ["Au", "2q", 0, 0, 0.249]], "relaxed_in": "r²SCAN", "starting_structure": "a guess, made by putting other elements into another crystal's structure, and relaxing or resizing it with learned potentials"}, "values": {"sites": {"Nb1": {"Vzz_1e21_V_per_m2": 7.76, "asymmetry": 0.4, "isotope": "93Nb", "quadrupole_coupling_size_MHz": 60.0, "highest_NQR_line_MHz": 9.88}, "Nb2": {"Vzz_1e21_V_per_m2": 8.83, "asymmetry": 0.15, "isotope": "93Nb", "quadrupole_coupling_size_MHz": 68.3, "highest_NQR_line_MHz": 11.4}, "Nb3": {"Vzz_1e21_V_per_m2": 9.87, "asymmetry": 0.42, "isotope": "93Nb", "quadrupole_coupling_size_MHz": 76.4, "highest_NQR_line_MHz": 12.6}, "Nb4": {"Vzz_1e21_V_per_m2": 5.38, "asymmetry": 0.1, "isotope": "93Nb", "quadrupole_coupling_size_MHz": 41.6, "highest_NQR_line_MHz": 6.93}, "Nb5": {"Vzz_1e21_V_per_m2": 8.02, "asymmetry": 0.24, "isotope": "93Nb", "quadrupole_coupling_size_MHz": 62.0, "highest_NQR_line_MHz": 10.3}, "Rh": {"Vzz_1e21_V_per_m2": -0.37, "asymmetry": 0.05}, "Au1": {"Vzz_1e21_V_per_m2": 0.39, "asymmetry": 0.08, "Vzz_axis": "along c", "isotope": "197Au", "quadrupole_coupling_size_MHz": 5.16, "highest_NQR_line_MHz": 2.58}, "Au2": {"Vzz_1e21_V_per_m2": 0.44, "asymmetry": 0.99, "isotope": "197Au", "quadrupole_coupling_size_MHz": 5.82, "highest_NQR_line_MHz": 3.35}}}, "ground_state": {"method": "r²SCAN", "program": "dft", "energy_above_hull_meV_per_atom": 4, "magnetic_order": "none"}, "notes_on_the_results": {"notes": ["At Au1, a coarser mesh of k-points changes the gradient by 21%.", "By Löwdin's projections in the DFT code, Au1's d orbitals hold 9.41 electrons, and dxy + dx²−y² − (dxz + dyz)/2 − dz² is 0.00, with z along the axis of Vzz; Au2's d orbitals hold 9.41 electrons, and dxy + dx²−y² − (dxz + dyz)/2 − dz² is 0.00, with z along the axis of Vzz. These counts move charge from anions to cations, so they compare only between sites with like neighbours, and to about 0.03 electron. A positive imbalance makes Vzz more positive, but uneven p orbitals, which aren't counted, often outweigh it.", "The gradient at Au1 and Au2 is less sure than the known error says. Those of linear gold(I) were 11 to 38% too small, and those of square-planar gold(III) up to 1.9 mm/s off, most of all where the measured one is near zero.", "At Nb1, Nb2, Nb3, Nb4, Nb5 and Rh, a coarser mesh of k-points may change the gradient by up to a quarter, or by 0.04 × 10²¹ V/m² where it is small.", "Where the asymmetry is near 1, Vzz's sign and axis say little."]}, "run_times": {"this_property": ["r²SCAN single point with electric field gradients (16 atoms, 648 k-points): 3.4 min on 4 vCPUs (Intel Xeon).", "r²SCAN single point with electric field gradients on a coarser k-mesh as a check (16 atoms, 320 k-points): 55 s on 4 vCPUs (Intel Xeon).", "r²SCAN single point (16 atoms, 320 k-points): 11 s on 16 vCPUs (AMD EPYC).", "Together these used 20 vCPU-minutes."]}}